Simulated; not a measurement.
{"formula": "Ni5CuZn3", "space_group": "P-62m", "property": "plasma frequency and Fermi velocity", "method": {"name": "r²SCAN", "program": "The DFT code and BoltzTraP2 26.3.1", "known_error": "In our tests on 28 metals, its plasma frequencies missed the measured ones by 13% in the median and were mostly too high, most of all in the magnets Fe and FeSn, at 1.7 and 2.6 times the measured."}, "notes": ["BoltzTraP2 interpolated the bands from 196 irreducible k-points. The sums over the Fermi surface are at 300 K, without spin–orbit coupling. The plasma frequency is Drude's, unscreened. All electrons are taken to have one mean free path λ, which isn't calculated. Correlations that make electrons heavier are left out.", "These are the figures of the magnetic order that is given, and can change much with that order."], "caution": "The crystal's structure or ground state is in some doubt; see the notes after the results.", "structure": {"cell": {"a": 6.853, "c": 2.526}, "sites": [["Ni", "2c", "1/3", "2/3", 0], ["Ni", "3f", 0.3074, 0, 0], ["Cu", "1b", 0, 0, 0.5], ["Zn", "3g", 0.6363, 0, 0.5]], "relaxed_in": "r²SCAN", "starting_structure": "a calculated one from the Alexandria database"}, "values": {"plasma_frequency_eV": 5.22, "rms_fermi_velocity_1e5_m_per_s": 4.33, "resistivity_times_mean_free_path_1e-16_ohm_m2": 8.55, "lowest_plasma_frequency_eV": 4.89, "highest_plasma_frequency_eV": 5.83, "resistivity_times_mean_free_path_along_best_axis_1e-16_ohm_m2": 6.37, "resistivity_times_mean_free_path_along_worst_axis_1e-16_ohm_m2": 10.3, "spin_polarisation_of_current_percent": 24}, "ground_state": {"method": "r²SCAN", "program": "dft", "energy_above_hull_meV_per_atom": 91, "magnetic_order": "ferromagnetic", "kind_of_order_is_decided_in_this_method": false}, "notes_on_the_results": {"notes": ["The plasma frequency is 4.89 eV in the ab plane and 5.83 along c, with a root mean square of 5.22.", "The resistivity times λ is 10.3 × 10⁻¹⁶ Ω m² in the ab plane and 6.37 along c, with a harmonic mean of 8.55.", "The mean plasma frequency is 4.12 eV for the majority spin and 3.21 eV for the minority spin, which add in squares. In these sums the two spins have 0.21 and 0.43 states per eV and atom, with root-mean-square velocities of 5.95 and 3.25 × 10⁵ m/s. With one relaxation time, the current's spin polarisation is 24%, in favour of the majority spin.", "The remaining notes are on the crystal's structure and ground state.", "The magnetic order is undecided, since the lowest states are too close to rank with confidence. DFT often gives a metal weak moments that the real one lacks, so this one's may not be real."]}, "run_times": {"this_property": ["r²SCAN single point with band energies, 3 runs (9 atoms, 1,280 k-points, spin-polarised): from 17 s (bands at 80 k-points) to 47 s (bands at 196 k-points) on 16 vCPUs, summing to 93 s.", "BoltzTraP2, band interpolation and Boltzmann transport, 2 runs (9 atoms, 22 bands): 30 s (196 irreducible k-points) and 42 s (80 irreducible k-points) on 4 vCPUs (AMD EPYC).", "Together these used 30 vCPU-minutes."]}}